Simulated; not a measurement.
{"formula": "La2MgCoTe", "space_group": "P4/mmm", "property": "optical response and colour of a metal", "method": {"name": "r²SCAN+rVV10", "program": "dft", "known_error": "In our tests on 21 metals, its reflectance near 633 nm missed the measured one by 4 percentage points in the median, but by 19 to 28 in copper, TiN and AuAl₂, and in an earlier test by 38 in VN."}, "notes": ["The spectrum is that of independent particles, without local fields or spin–orbit coupling. The free electrons' damping isn't calculated, but taken as 0.1 eV. The transitions between bands are smeared by 0.1 eV, and their lifetimes, which would smooth peaks and dips, are left out.", "A reflectance is a flat surface's at normal incidence, and the colour is that of its mirror reflection in daylight. They and ε are means over polarisations. The film is free-standing and has that mean ε, and the sunlight is AM1.5G. The sphere is far smaller than the wavelength, and a value for a range is a mean over photon energy. The dip is the lowest clear local minimum from 390 to 750 nm, and its place is only rough.", "r²SCAN+rVV10 misplaces the f levels of La, so the transitions from or to them are unreliable.", "The lowest plasmon is taken as the first energy at which ε₁ rises through zero with an ε₂ under 2, or under 5 if that zero is sharp. The strongest peak of energy loss can lie far higher. Over 8 eV ε₁ often grazes zero, so the plasmon can be many eV wide, and another zero could have counted. Its energy hasn't been tested against measurement.", "The remaining notes are on the crystal's structure and ground state.", "r²SCAN puts the magnetic metals Cr, Fe and Co too low in energy beside many of their compounds, so this crystal's energy above the hull may be too high."], "structure": {"cell": {"a": 5.143, "c": 4.96}, "sites": [["La", "2e", 0, 0.5, 0.5], ["Mg", "1a", 0, 0, 0], ["Co", "1b", 0, 0, 0.5], ["Te", "1c", 0.5, 0.5, 0]], "relaxed_in": "r²SCAN+rVV10", "starting_structure": "a calculated one from the Alexandria database"}, "values": {"unscreened_plasma_energy_of_free_electrons_eV": 3.59, "least_unscreened_plasma_energy_over_polarisations_eV": 3.47, "polarisation_of_plasmon_and_onset": "none, as they are those of the mean ε", "lowest_plasmon_eV": 12.31, "interband_onset_eV": null, "reflectance_percent": {"450 nm": 43, "550 nm": 35, "633 nm": 37, "650 nm": 38}, "permittivity_at_633_nm": {"ε1": 2.9, "ε2": 9.5}, "dip_in_reflectance": {"wavelength_nm": 580, "reflectance_percent": 35}, "interband_ε2": {"0.5 eV": 27, "0.75 eV": 20, "1 eV": 26, "1.25 eV": 22, "1.5 eV": 15, "2 eV": 9.2, "3 eV": 13, "5 eV": 9.6}, "colour_CIELAB": {"L*": 66, "a*": 3, "b*": -7, "C*": 8}, "sunlight_absorbed_by_an_opaque_piece_percent": 53, "daylight_through_a_10_nm_film_percent": 40, "width_of_hyperbolic_range_eV": 0.0, "absorption_of_a_small_sphere_in_water_um2_per_um3": {"400 to 700 nm": 14, "700 to 1350 nm": 8.9}, "mean_interband_ε2_from_800_to_2500_nm": 22}, "ground_state": {"method": "r²SCAN+rVV10", "program": "dft", "energy_above_hull_meV_per_atom": 134, "magnetic_order": "none"}, "notes_on_the_results": {"notes": ["The free electrons' plasma energy is 3.59 eV (3.7 across c and 3.5 along c). The mean ε₁ first rises through zero at 0.79 eV, but with an ε₂ of 23 that is too damped to count as a plasmon. The lowest zero that is sharp, or has little loss, is the plasmon at 12.31 eV.", "Up to 8 eV, the mean ε₂ of the transitions between bands has local peaks of 28 at 1.1 eV and 14 at 2.8 eV. It is already over 1 at 0.3 eV, the lowest energy that is looked at, so no onset is given. A clear window, in which it stays under 1 just above the plasmon, is looked for only where the plasmon lies under 5 eV.", "At 633 nm, by axis, ε is 1.9 + 11i across c and 5.0 + 7.1i along c. Depending on the polarisation, it reflects 40% across c and 30% along c, a contrast of 11 points by the unrounded values.", "Between 0.5 and 5 eV, a small sphere of it in water absorbs with its most prominent peak at 1.96 eV, where its cross-section for each volume is 14 μm² per μm³ and ε is 1.9 + 11i for the polarisation that absorbs most. By 5 eV that cross-section has risen further, to 53. The sphere's plasmon needs ε₁ near −3.5 and a small ε₂.", "From 3.84 eV to 5.38 eV, ε₁ is negative for one polarisation and positive for another, and that is the widest of several such stretches. But to count as hyperbolic it has to be larger in size than ε₂ in both, and no such range is 0.05 eV wide. Within that stretch it comes nearest at 4.20 eV, where ε is −2.4 + 11i across c and 5.2 + 8.8i along c."]}, "run_times": {"this_property": ["r²SCAN+rVV10 single point with independent-particle optics (5 atoms, 432 k-points, 100 bands, k·p interpolation between the k-points): 63 s on 4 vCPUs (AMD EPYC)."]}}